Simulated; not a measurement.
{"formula": "LaY3As4", "space_group": "Cmmm", "property": "band gap", "method": {"name": "HSE06, without phonons or spin–orbit coupling", "program": "dft", "known_error": "In our tests HSE06 closed several narrow gaps, of up to 0.3 eV, and an optical one of 0.75 eV. A zero can also be false where the real crystal has a lower symmetry."}, "structure": {"cell": {"a": 8.349, "b": 11.799, "c": 4.173}, "sites": [["La", "2a", 0, 0, 0], ["Y", "2b", 0.5, 0, 0], ["Y", "4f", 0.25, 0.25, 0.5], ["As", "4h", 0.2592, 0, 0.5], ["As", "4i", 0, 0.2544, 0]], "relaxed_in": "r²SCAN+rVV10", "starting_structure": "a calculated one from the Alexandria database"}, "values": {"band_gap_eV": 0.0}, "ground_state": {"method": "r²SCAN+rVV10", "program": "dft", "energy_above_hull_meV_per_atom": 18, "band_gap_eV": 0.0, "magnetic_order": "none"}, "notes_on_the_results": {"notes": ["The valence and conduction bands overlap, by at least 0.37 eV."]}, "run_times": {"this_property": ["HSE06 single point with band energies (8 atoms, 105 k-points, bands at 3 k-points): 26 s on 16 vCPUs (AMD EPYC)."]}}